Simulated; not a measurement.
{"formula": "CaAg4Zn2Al", "space_group": "R-3m", "property": "plasma frequency and Fermi velocity", "method": {"name": "r²SCAN", "program": "The DFT code and BoltzTraP2 26.3.1", "known_error": "In our tests on 28 metals, its plasma frequencies missed the measured ones by 13% in the median and were mostly too high, most of all in the magnets Fe and FeSn, at 1.7 and 2.6 times the measured."}, "notes": ["BoltzTraP2 interpolated the bands from 3322 irreducible k-points. The sums over the Fermi surface are at 300 K, without spin–orbit coupling. The plasma frequency is Drude's, unscreened. All electrons are taken to have one mean free path λ, which isn't calculated. Correlations that make electrons heavier are left out."], "structure": {"cell": {"a": 4.477, "c": 25.693}, "sites": [["Ca", "3a", 0, 0, 0], ["Ag", "6c", 0, 0, 0.1319], ["Ag", "6c", 0, 0, 0.4003], ["Zn", "6c", 0, 0, 0.2459], ["Al", "3b", 0, 0, 0.5]], "relaxed_in": "r²SCAN", "starting_structure": "a calculated one from the Alexandria database"}, "values": {"plasma_frequency_eV": 6.83, "rms_fermi_velocity_1e5_m_per_s": 10.6, "resistivity_times_mean_free_path_1e-16_ohm_m2": 11.5, "lowest_plasma_frequency_eV": 5.92, "highest_plasma_frequency_eV": 7.25, "resistivity_times_mean_free_path_along_best_axis_1e-16_ohm_m2": 10.3, "resistivity_times_mean_free_path_along_worst_axis_1e-16_ohm_m2": 15.1}, "ground_state": {"method": "r²SCAN", "program": "dft", "energy_above_hull_meV_per_atom": 115, "magnetic_order": "none"}, "notes_on_the_results": {"notes": ["The plasma frequency is 7.25 eV in the ab plane and 5.92 along c, with a root mean square of 6.83. On their own k-mesh, these sums have 0.29 states per eV and atom at the Fermi level.", "The resistivity times λ is 10.3 × 10⁻¹⁶ Ω m² in the ab plane and 15.1 along c, with a harmonic mean of 11.5."]}, "run_times": {"this_property": ["r²SCAN single point with band energies (8 atoms, 392 k-points, bands at 66 k-points): 32 s on 4 vCPUs (Intel Xeon).", "r²SCAN single point with band energies, 10 runs (8 atoms, 392 k-points): from 8 s (bands at 438 k-points) to 35 s (bands at 1,107 k-points) on 16 vCPUs, summing to 2.6 min.", "BoltzTraP2, band interpolation and Boltzmann transport, 4 runs (8 atoms, 6 bands): from 14 s (66 irreducible k-points) to 17 s (1,008 irreducible k-points) on 4 vCPUs (AMD EPYC), summing to 60 s.", "BoltzTraP2, band interpolation and Boltzmann transport (8 atoms, 6 bands, 3,322 irreducible k-points): 43 s on 32 vCPUs (AMD EPYC).", "Together these used 71 vCPU-minutes."]}}